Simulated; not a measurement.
{"formula": "Ba2Sr5Ca", "space_group": "Pbam", "property": "orbital make-up of the electronic states", "method": {"name": "r²SCAN, with Löwdin's projections of the states", "program": "our DFT code", "known_error": "In our tests on 61 crystals, our DFT code and VASP agreed within 0.05 eV on a centre and 1 point on a share nine times in ten, but another choice of orbitals often changes a share by 10 to 60% of itself, and typically moves a centre by 0.1 eV, or by 0.3 for an early metal's d and 0.7 for a metal's p."}, "notes": ["Our DFT code projects the states on free atoms' orbitals, made orthogonal by Löwdin's method, and our own script averages over energy, so counts and shares are approximate."], "caution": "The crystal's structure or ground state is in some doubt; see the notes after the results.", "structure": {"cell": {"a": 9.584, "b": 19.454, "c": 4.905}, "sites": [["Ba", "4g", 0.244, 0.3784, 0], ["Sr", "2b", 0, 0, 0.5], ["Sr", "4g", 0.2582, 0.1213, 0], ["Sr", "4h", -0.0014, 0.7526, 0.5], ["Ca", "2d", 0, 0.5, 0.5]], "relaxed_in": "r²SCAN", "starting_structure": "a calculated one from the Alexandria database"}, "values": {"filled_shells": null, "shares_at_the_fermi_level_percent": null}, "ground_state": {"method": "r²SCAN", "program": "our DFT code", "energy_above_hull_meV_per_atom": 6, "magnetic_order": "ferromagnetic", "kind_of_order_is_decided_in_this_method": false}, "notes_on_the_results": {"notes": ["A run for this analysis departs from the ground state's: the energy differs by over 25 meV per atom and a moment differs by 0.33 μB. So one of the two isn't converged, or they are in different states. For that reason its figures, which follow, don't count as the crystal's values. Filled states per atom, of the shells that this analysis covers, with their centre, and in brackets their mean energies around the 10% and the 90% mark: Ba 5p, 6.0 electrons at −14.59 eV (−14.62 to −14.53). Energies are from the Fermi level, and states are counted down to −17 eV. A shell may have gaps between its marks, and a little weight in a distant band can pull either one far out.", "A run for this analysis departs from the ground state's: the energy differs by over 25 meV per atom and a moment differs by 0.33 μB. So one of the two isn't converged, or they are in different states. For that reason its figures, which follow, don't count as the crystal's values. States at the Fermi level, per eV and per atom of each element: Ba 5d 0.810, Sr 4d 0.557 and Ca 3d 0.391. So the states there are 29% Ba 5d, 50% Sr 4d, 7% Ca 3d and 14% in other orbitals. The d shells of Ba, Sr and Ca are wide enough to take in part of their neighbours' states, so their shares can be too high. All the states, of both spins, per eV and atom: 0.698 at the Fermi level. Below it they average 1.161 over 0.3 eV and 0.903 over 1.5 eV, and above it 1.676 and 1.813. Averaged over about 0.1 eV, the curve that gives those means has 1.273 at its own Fermi level, so the figures at the Fermi level depend much on how the states are smeared and sampled. Within 1.5 eV of the Fermi level, and averaged over about 0.1 eV, that density is highest (2.29) at +0.35 eV. It is lowest (0.62) at −1.35 eV.", "The remaining notes are on the crystal's structure and ground state.", "The crystal's relaxation moved far from the starting structure.", "The magnetic order is undecided, since a rougher run with opposed spins, which are slight within the atomic spheres, ended near or below parallel spins and wasn't followed up. DFT often gives a metal weak moments that the real one lacks, so this one's may not be real."]}, "run_times": {"this_property": ["Our DFT code, r²SCAN single point with density of states, 4 runs (16 atoms, 392-point k-mesh for the density of states, spin-polarised): from 5.3 min (84 k-points) to 14 min (198 k-points) on 16 vCPUs, summing to 36 min.", "Of these, the runs added for the analysis of the shells (methods run: r²SCAN) used 6.4 vCPU-hours.", "Of these, the runs added for the analysis of the Fermi level (methods run: r²SCAN) used 3.2 vCPU-hours.", "A calculation may also rest on runs that weren't added for it."]}}